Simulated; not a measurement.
{"material": "amorphous SiO₂/largely crystalline HfO₂ with an oxide layer of 50% Dy and 50% Gd, at 3.6×10¹⁴ cations/cm²", "family": "thinner and thicker dipole layers between amorphous silica and largely crystalline hafnia", "design": {"dopant": "Dy", "codopant": "Gd", "share": 50, "cations": 4}, "added_cations_1e14_per_cm2": {"Dy": 1.81, "Gd": 1.81}, "method": "Learned potentials made this structure. NEP89 quenched the two films, and PET-MAD relaxed them, and then, with every mass set to 25 u, melted the middle of the stack at 5000 K, held it at 3200 K for 4.5 ps, cooled it to 1400 K in 9 ps and then to 100 K, and relaxed it. r²SCAN in VASP at 420 eV (PAW, Γ point, dipole correction) then relaxed it for up to 12 steps, towards 0.12 eV/Å. Atoms tagged 0 stayed where the potentials put them, and those tagged 2 moved as one body. A threshold shift is the vacuum step of a blank, which is the same stack with a layer of HfO₂, less this stack's. The learned potential is poor for open 4f shells, so it melted Y in place of Dy, and only the DFT relaxation tells the two apart. There Dy is trivalent, with its 4f electrons held in the core, so their levels are left out of the gap. The learned potential is poor for open 4f shells, so it melted Y in place of Gd, and only the DFT relaxation tells the two apart. There Gd is trivalent, with its 4f electrons held in the core, so their levels are left out of the gap. Our DFT code has no PAW file of Eu, Gd or Yb with 4f in the core, so VASP calculated these cells. The undoped ones are our DFT code's. The blank's layer has as many cations as this one. What HSE06 adds to the blank is taken from a blank with eight. No cell was tested for whether bonds still join the silica to the hafnia.", "check_against_measurements": "At this dose the method failed its check. With La, Al and Y, mean shifts from the blank were 0.165 V off, where predicting no shift gives 0.166, though the three came out in the measured order. From the stack with no layer, which wasn't the check's zero, they were 0.05 V off. The measured values were interpolated or scaled from other doses, and the other elements and quantities are unchecked at this one. Measured with Dy alone, in other stacks: about −0.25 V from a 1 nm cap, of which an unknown share reached the interface (Van Elshocht et al., Journal of Vacuum Science and Technology B 27, 209, 2009). Measured with Gd alone, in other stacks: about −0.35 V from a cap of unknown dose, though +0.11 V without the gate's silicon overlayer (Caraveo-Frescas et al., Applied Physics Letters, 2012).", "limits": "There is no silicon channel, gate metal or fixed charge, and the layer was put at the interface by hand. The potentials have no explicit long-range electrostatics. PET-MAD's energies favour large dipoles more than r²SCAN's do, so it probably exaggerates differences between layers. The slab's free faces can set its gap. The melt's height is fixed by an assumed volume for each oxide, which the added thickness mostly repeats.", "note": "This is one small glass. Its step scatters from glass to glass by 0.6 to 1.2 V, depending on the layer, so only the mean of many is a prediction. A state's shares are of its weight inside VASP's PAW spheres, and another division would give other shares.", "caution": "Some of these results are doubtful; see the notes after them.", "zero_of_the_shifts": "The blank only adds HfO₂ to HfO₂, which should shift nothing, yet its vacuum step lies 0.21 ± 0.05 V from that of the stack with no layer, for an unknown cause. So the zero of these shifts is unsure by about that much, and those from the blank were mostly more negative than the measured ones.", "threshold_shift_of_all_cells_V": {"mean": -0.305, "standard_error": 0.072, "cells": 127, "mean_from_the_stack_with_no_layer": -0.09}, "r2SCAN": {"vacuum_step_hafnia_less_silica_eV": -0.612, "slab_gap_eV": 3.885, "highest_filled_state_shares": {"O": 0.92, "Si": 0.0, "Hf": 0.04, "Dy": 0.0, "Gd": 0.04}, "lowest_empty_state_shares": {"O": 0.13, "Si": 0.0, "Hf": 0.86, "Dy": 0.0, "Gd": 0.0}, "threshold_shift_V": -1.378, "largest_force_left_eV_per_angstrom": 0.113, "dopants": {"Dy": {"effective_coordination_number": 5.44, "oxygen_bond_angstrom": 2.302, "share_of_its_oxygens_on_Si": 0.67, "share_of_its_oxygens_on_Hf": 0.67}, "Gd": {"effective_coordination_number": 5.1, "oxygen_bond_angstrom": 2.284, "share_of_its_oxygens_on_Si": 0.55, "share_of_its_oxygens_on_Hf": 0.55}}, "Si_O_Si_bridges": 41, "oxygens_on_one_Si": 14, "O_O_bonds": 0}, "structure_from_the_learned_potentials": {"cell_angstrom": [10.5, 10.5, 28.0], "elements": "O O O Si O O O Si Si Si O O O O Si O O O O O O O O O O Si Si O O O Si Si O Si O O Si O O O Si Si Si O Si O O Si O O O O O O O O Si O Si O O Si Si O Si O Si Si O Si O O O Hf O O Hf O O Hf O O O Hf O O Hf Hf Hf O O Hf Hf O O O Hf Hf O O O O O O O Hf O Hf Hf Hf O O O O O O O Hf O O Hf O O Hf O Hf O O O Hf Hf O Hf O O O O O O O O Hf Hf O O Dy Gd Gd O O O O O Dy", "tags": "1001110110101101100000101001101011100010000010100111001000101100001101112212211111121222211122112122221221111212122211112211211111112121122221211111111111", "positions_angstrom": [[8.214, 10.18, 11.784], [8.244, 7.063, 5.184], [1.873, 1.411, 7.003], [2.041, 4.47, 10.777], [1.752, 5.582, 14.656], [2.114, 5.983, 10.15], [1.326, 9.439, 7.272], [7.889, 6.262, 10.96], [10.117, 2.813, 9.628], [7.905, 9.722, 8.479], [7.295, 2.236, 11.97], [9.821, 8.393, 6.462], [7.2, 7.737, 11.389], [1.741, 4.437, 12.342], [4.308, 3.884, 6.392], [0.919, 8.454, 16.415], [5.857, 3.285, 10.112], [9.495, 9.501, 8.809], [7.973, 9.884, 5.268], [5.726, 4.216, 5.669], [7.394, 2.097, 5.536], [3.8, 10.243, 7.497], [9.304, 1.298, 13.466], [7.485, 3.846, 7.585], [7.556, 6.027, 9.369], [7.238, 3.66, 5.972], [0.405, 1.994, 6.752], [1.061, 3.389, 10.051], [9.407, 6.523, 11.348], [1.698, 5.361, 7.739], [4.433, 10.075, 12.996], [2.68, 9.256, 8.12], [3.516, 3.903, 10.529], [2.02, 9.656, 11.343], [9.51, 1.815, 10.747], [7.784, 0.582, 7.598], [1.443, 4.853, 6.208], [3.001, 4.612, 5.698], [5.361, 3.698, 12.862], [8.394, 4.509, 5.194], [8.338, 4.94, 8.443], [3.43, 1.327, 7.393], [1.965, 6.646, 8.678], [0.536, 7.417, 8.735], [6.907, 9.316, 11.234], [4.382, 4.26, 7.996], [9.179, 4.112, 9.524], [0.031, 8.687, 7.865], [7.431, 8.528, 7.441], [2.401, 9.549, 9.742], [9.891, 8.83, 14.076], [4.102, 8.69, 13.807], [0.649, 3.451, 6.116], [0.347, 5.81, 5.405], [6.875, 9.74, 9.681], [4.195, 2.248, 6.305], [9.213, 5.822, 5.72], [9.158, 5.789, 7.347], [6.406, 3.56, 11.634], [9.852, 1.128, 5.872], [2.599, 2.885, 14.383], [8.589, 8.944, 15.079], [8.248, 0.815, 6.044], [3.086, 7.684, 8.059], [8.273, 8.459, 6.025], [10.147, 2.132, 8.148], [1.548, 4.162, 13.945], [4.422, 3.329, 9.348], [3.798, 1.894, 8.865], [8.605, 1.314, 12.01], [1.714, 8.263, 12.154], [0.654, 10.471, 11.663], [9.263, 1.087, 20.54], [5.339, 9.924, 21.241], [2.727, 4.438, 17.643], [4.065, 2.781, 22.439], [5.538, 6.244, 20.929], [8.223, 8.758, 18.367], [7.214, 6.921, 19.922], [1.24, 3.14, 17.314], [5.155, 0.618, 16.741], [6.764, 4.857, 17.603], [7.143, 8.72, 14.344], [2.958, 7.807, 22.185], [9.905, 3.807, 16.728], [1.171, 4.457, 20.746], [5.432, 2.711, 20.898], [7.892, 1.044, 22.077], [0.501, 6.453, 20.728], [5.094, 2.524, 18.803], [8.764, 7.722, 16.176], [5.96, 4.196, 14.675], [2.718, 4.46, 22.048], [3.519, 9.762, 22.634], [8.993, 3.885, 20.172], [3.562, 7.522, 16.282], [0.1, 2.655, 21.005], [4.182, 0.638, 18.5], [6.138, 8.192, 21.73], [6.987, 6.032, 22.426], [3.925, 4.364, 20.403], [6.453, 4.43, 20.522], [5.461, 9.781, 19.137], [8.852, 9.565, 22.039], [1.264, 8.402, 21.276], [9.044, 2.172, 15.532], [2.702, 1.566, 17.255], [3.894, 1.588, 15.444], [7.144, 6.973, 17.941], [8.114, 7.666, 21.6], [4.891, 0.77, 13.951], [9.261, 2.714, 22.558], [3.112, 0.068, 12.167], [1.588, 2.79, 22.611], [1.689, 6.215, 22.49], [1.242, 0.798, 21.07], [2.862, 9.584, 18.202], [3.249, 7.582, 18.268], [8.514, 10.448, 15.807], [6.09, 8.378, 16.962], [10.35, 9.894, 20.477], [3.992, 7.834, 20.527], [9.663, 7.894, 20.123], [8.513, 3.991, 18.179], [6.276, 0.101, 22.816], [4.633, 4.318, 18.087], [8.068, 2.121, 17.391], [0.131, 9.857, 18.489], [4.909, 6.331, 18.633], [5.462, 7.96, 15.171], [1.386, 10.341, 16.914], [0.404, 1.438, 16.11], [8.025, 4.358, 21.924], [5.872, 6.107, 14.935], [6.556, 0.983, 20.512], [1.394, 6.978, 18.815], [0.195, 3.286, 14.161], [6.786, 2.796, 22.407], [9.417, 6.09, 21.936], [3.942, 0.985, 20.563], [4.144, 6.072, 22.448], [10.007, 7.864, 17.866], [2.818, 1.18, 22.209], [2.369, 0.043, 15.06], [9.078, 6.047, 18.152], [2.019, 7.724, 14.613], [9.949, 8.492, 11.988], [7.188, 10.497, 17.682], [7.219, 4.983, 11.717], [0.566, 2.564, 18.961], [5.542, 9.767, 11.876], [7.682, 3.404, 14.829], [4.795, 3.386, 16.082], [1.056, 1.214, 13.621]]}, "structure_after_r2SCAN": {"cell_angstrom": [10.5, 10.5, 28.0], "elements": "O O O Si O O O Si Si Si O O O O Si O O O O O O O O O O Si Si O O O Si Si O Si O O Si O O O Si Si Si O Si O O Si O O O O O O O O Si O Si O O Si Si O Si O Si Si O Si O O O Hf O O Hf O O Hf O O O Hf O O Hf Hf Hf O O Hf Hf O O O Hf Hf O O O O O O O Hf O Hf Hf Hf O O O O O O O Hf O O Hf O O Hf O Hf O O O Hf Hf O Hf O O O O O O O O Hf Hf O O Dy Gd Gd O O O O O Dy", "tags": "1001110110101101100000101001101011100010000010100111001000101100001101112212211111121222211122112122221221111212122211112211211111112121122221211111111111", "positions_angstrom": [[8.251, 10.228, 11.753], [8.244, 7.063, 5.184], [1.873, 1.411, 7.003], [2.07, 4.497, 10.747], [1.738, 5.716, 14.6], [2.153, 6.007, 10.137], [1.326, 9.439, 7.272], [7.959, 6.25, 10.955], [10.14, 2.832, 9.615], [7.905, 9.722, 8.479], [7.32, 2.25, 11.935], [9.821, 8.393, 6.462], [7.359, 7.77, 11.387], [1.807, 4.536, 12.303], [4.308, 3.884, 6.392], [0.995, 8.658, 16.187], [5.875, 3.298, 10.106], [9.495, 9.501, 8.809], [7.973, 9.884, 5.268], [5.726, 4.216, 5.669], [7.394, 2.097, 5.536], [3.8, 10.243, 7.497], [9.395, 1.371, 13.401], [7.485, 3.846, 7.585], [7.564, 6.028, 9.373], [7.238, 3.66, 5.972], [0.405, 1.994, 6.752], [1.083, 3.412, 10.04], [9.491, 6.446, 11.314], [1.698, 5.361, 7.739], [4.476, 10.181, 12.897], [2.68, 9.256, 8.12], [3.534, 3.905, 10.517], [2.059, 9.741, 11.3], [9.53, 1.832, 10.71], [7.784, 0.582, 7.598], [1.443, 4.853, 6.208], [3.001, 4.612, 5.698], [5.409, 3.745, 12.879], [8.394, 4.509, 5.194], [8.338, 4.94, 8.443], [3.43, 1.327, 7.393], [1.965, 6.646, 8.678], [0.536, 7.417, 8.735], [6.961, 9.331, 11.241], [4.382, 4.26, 7.996], [9.202, 4.127, 9.507], [0.031, 8.687, 7.865], [7.431, 8.528, 7.441], [2.401, 9.583, 9.709], [9.908, 8.87, 13.934], [4.143, 8.815, 13.717], [0.649, 3.451, 6.116], [0.347, 5.81, 5.405], [6.896, 9.725, 9.681], [4.195, 2.248, 6.305], [9.213, 5.822, 5.72], [9.158, 5.789, 7.347], [6.428, 3.57, 11.63], [9.852, 1.128, 5.872], [2.631, 3.064, 14.394], [8.637, 9.079, 14.954], [8.248, 0.815, 6.044], [3.086, 7.684, 8.059], [8.273, 8.459, 6.025], [10.147, 2.132, 8.148], [1.573, 4.295, 13.888], [4.44, 3.325, 9.346], [3.798, 1.894, 8.865], [8.644, 1.347, 11.982], [1.784, 8.342, 12.101], [0.7, 10.553, 11.611], [9.484, 1.276, 20.295], [5.56, 10.113, 20.996], [2.946, 4.573, 17.437], [4.286, 2.97, 22.194], [5.759, 6.433, 20.683], [8.416, 8.947, 18.192], [7.426, 7.104, 19.684], [1.45, 3.307, 17.071], [5.312, 0.795, 16.533], [6.987, 5.046, 17.345], [7.183, 8.907, 14.214], [3.18, 7.996, 21.94], [10.121, 3.993, 16.528], [1.392, 4.646, 20.501], [5.653, 2.9, 20.653], [8.113, 1.233, 21.832], [0.722, 6.642, 20.483], [5.3, 2.691, 18.577], [8.796, 7.836, 16.051], [6.166, 4.405, 14.583], [2.939, 4.649, 21.803], [3.74, 9.951, 22.389], [9.218, 4.062, 19.947], [3.669, 7.684, 16.126], [0.321, 2.844, 20.76], [4.339, 0.826, 18.28], [6.359, 8.382, 21.485], [7.208, 6.221, 22.181], [4.146, 4.553, 20.158], [6.674, 4.619, 20.276], [5.61, 9.976, 18.926], [9.074, 9.754, 21.794], [1.485, 8.591, 21.031], [9.203, 2.358, 15.367], [2.87, 1.723, 17.05], [4.069, 1.777, 15.27], [7.338, 7.152, 17.704], [8.334, 7.855, 21.355], [4.993, 0.911, 13.767], [9.482, 2.903, 22.313], [3.166, 0.182, 12.057], [1.808, 2.979, 22.366], [1.91, 6.405, 22.244], [1.464, 0.987, 20.825], [3.045, 9.76, 17.98], [3.48, 7.785, 18.115], [8.639, 10.572, 15.682], [6.204, 8.54, 16.844], [10.571, 10.083, 20.232], [4.213, 8.023, 20.282], [9.891, 8.092, 19.893], [8.741, 4.213, 17.966], [6.497, 0.29, 22.571], [4.832, 4.496, 17.901], [8.267, 2.354, 17.212], [0.322, 10.047, 18.27], [5.114, 6.491, 18.422], [5.524, 8.141, 15.082], [1.563, 10.505, 16.713], [0.545, 1.569, 15.915], [8.246, 4.547, 21.679], [5.999, 6.315, 14.818], [6.777, 1.172, 20.267], [1.626, 7.191, 18.602], [0.226, 3.398, 14.014], [7.007, 2.986, 22.162], [9.638, 6.279, 21.691], [4.163, 1.174, 20.318], [4.364, 6.261, 22.202], [10.171, 8.054, 17.676], [3.039, 1.37, 21.964], [2.532, 0.215, 14.884], [9.316, 6.227, 17.991], [2.106, 7.833, 14.48], [9.986, 8.498, 11.863], [7.388, 10.753, 17.599], [7.238, 5.001, 11.715], [0.803, 2.751, 18.729], [5.554, 9.75, 11.79], [7.872, 3.589, 14.63], [4.99, 3.547, 15.909], [1.154, 1.339, 13.524]]}, "notes_on_the_results": {"known_limit": "Where our DFT code holds a lanthanide's 4f shell in the core, it uses pslibrary's PAW files with an added f projector. That projector was set by agreement with VASP, so a repeat in VASP isn't wholly independent. "}, "run_times": ["melt and quench of 2 cells with the learned potential PET-MAD, 64 runs (154 atoms): 1,922 to 4,210 s each on 4 vCPUs (AMD EPYC, Intel Xeon).", "r²SCAN relaxation in VASP, 128 runs (154 atoms): 624 to 10,352 s each on 16 vCPUs (AMD EPYC, Intel Xeon).", "HSE06 single point in VASP, 4 runs (154 atoms): 999 to 1,909 s each on 16 vCPUs (AMD EPYC, Intel Xeon)."]}